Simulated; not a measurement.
{"formula": "TmLuCu2O2Se2", "space_group": "P4mm", "property": "electric field gradients and quadrupole couplings", "method": {"name": "r²SCAN", "program": "our DFT code", "known_error": "In our tests on 74 crystals, 83 quadrupole couplings of various elements lay typically 10% from the measured ones, and within 25% four times in five, though small ones can be far off."}, "notes": ["The gradients are for atoms at rest. Vzz is the tensor's principal value of largest size. A coupling is the size of eQVzz/h, for the isotope's tabulated quadrupole moment Q (Stone, IAEA, INDC(NDS)-0833, 2021). A site's number counts its element's sites in the structure's order.", "Spin–orbit coupling is left out, which can move the gradients at and beside Lu. In our tests it moved some heavy elements' by next to nothing, and Bi's in Bi₂Se₃ by over half.", "Any hyperfine field from the 4f moments of Tm is left out.", "The remaining notes are on the crystal's structure and ground state.", "Tm is calculated as trivalent, with its 4f electrons held in the core, so their moment and levels are left out. Its PAW file is pslibrary's, regenerated with an added f projector that was set by agreement with VASP.", "Tm's empty 4f level may really lie below the conduction band, and narrow the gap.", "r²SCAN puts Cu's and Ag's filled d levels too high, so such a compound's gap is typically 0.6 to 1.1 eV too narrow, and can close."], "structure": {"cell": {"a": 3.804, "c": 8.73}, "sites": [["Tm", "1a", 0, 0, 0], ["Lu", "1b", 0.5, 0.5, 0.2494], ["Cu", "2c", 0.5, 0, 0.6247], ["O", "2c", 0.5, 0, 0.1247], ["Se", "1a", 0, 0, 0.4382], ["Se", "1b", 0.5, 0.5, 0.8107]], "relaxed_in": "r²SCAN", "starting_structure": "a calculated one from the Open Quantum Materials Database"}, "values": {"sites": {"Tm": {"Vzz_1e21_V_per_m2": null}, "Lu": {"Vzz_1e21_V_per_m2": 19.9, "asymmetry": 0.0, "isotope": "175Lu", "quadrupole_coupling_size_MHz": 1680, "highest_NQR_line_MHz": 360}, "Cu": {"Vzz_1e21_V_per_m2": -0.67, "asymmetry": 0.02, "Vzz_axis": "along c", "isotope": "63Cu", "quadrupole_coupling_size_MHz": 3.55, "highest_NQR_line_MHz": 1.78}, "O": {"Vzz_1e21_V_per_m2": 0.89, "asymmetry": 0.68, "isotope": "17O", "quadrupole_coupling_size_MHz": 0.553, "highest_NQR_line_MHz": 0.154}, "Se1": {"Vzz_1e21_V_per_m2": 4.14, "asymmetry": 0.0}, "Se2": {"Vzz_1e21_V_per_m2": 4.37, "asymmetry": 0.0}}}, "ground_state": {"method": "r²SCAN", "program": "our DFT code", "energy_above_hull_meV_per_atom": 31, "magnetic_order_without_4f_moments": "none"}, "notes_on_the_results": {"notes": ["In 10²¹ V/m², Vzz comes out as +18.4 (asymmetry 0.00) at Tm. That isn't given as a value, since the 4f electrons are frozen as a round shell, which leaves out their own gradient.", "By Löwdin's projections, Cu's d orbitals hold 9.85 electrons, and dxy + dx²−y² − (dxz + dyz)/2 − dz² is 0.00, with z along the axis of Vzz. These counts move charge from anions to cations, so they compare only between sites with like neighbours, and to about 0.03 electron. A positive imbalance makes Vzz more positive, but uneven p orbitals, which aren't counted, often outweigh it."]}, "run_times": {"this_property": ["Our DFT code, r²SCAN single point with electric field gradients (8 atoms, 294 k-points): 26 s on 4 vCPUs (Intel Xeon).", "Our DFT code, r²SCAN single point (8 atoms, 294 k-points): 24 s on 4 vCPUs (Intel Xeon).", "Together these used 3.3 vCPU-minutes."]}}